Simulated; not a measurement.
{"formula": "CsRb2LaCl6", "space_group": "R3", "property": "lattice thermal conductivity", "of": {"temperature_K": 300}, "method": {"name": "harmonic phonons by finite displacements in r²SCAN+rVV10", "program": "Our DFT code for the forces and phonopy 4.13 for the interpolation, with our own scripts for the force constants and sums", "known_error": "In our tests of r²SCAN, 11 of 136 crystals with a measured structure had an imaginary mode, and in 7 crystals whose lowest mode was at 20i to 73i cm⁻¹, VASP's lay within 9 cm⁻¹ of it."}, "notes": ["Wavevectors q are in the reciprocal axes of the conventional cell.", "The remaining notes are on the crystal's structure and ground state.", "The gap of a halide in r²SCAN+rVV10 is typically 25 to 35% too narrow, by our tests."], "caution": "Some of these results are doubtful; see the notes after them.", "structure": {"cell": {"a": 8.137, "c": 20.221}, "sites": [["Cs", "3a", 0, 0, 0], ["Rb", "3a", 0, 0, 0.2143], ["Rb", "3a", 0, 0, 0.7287], ["La", "3a", 0, 0, 0.514], ["Cl", "9b", -0.0076, 0.7325, 0.6028], ["Cl", "9b", 0.057, 0.3498, 0.1122]], "relaxed_in": "r²SCAN+rVV10", "starting_structure": "a calculated one from the Alexandria database"}, "values": {"conductivity_W_per_m_K": null}, "ground_state": {"method": "r²SCAN+rVV10", "program": "our DFT code", "energy_above_hull_meV_per_atom": 77, "magnetic_order": "none"}, "notes_on_the_results": {"notes": ["No conductivity was calculated, since the Boltzmann equation needs every phonon to be real.", "There are imaginary modes at 1 of the 4 wavevectors that were calculated. The lowest calculated mode is 14i cm⁻¹ at q = (1/2, 0, 1/2). It has 48% of its kinetic energy on Cl, 26% on Cs and 17% on Rb. Cl moves furthest. So the crystal would probably distort at 0 K, unless zero-point motion prevents it. Heat can make such a structure stable, which harmonic phonons can't show."]}, "run_times": {"this_property": ["Our DFT code, r²SCAN+rVV10 single point, 21 runs (10 atoms, 32 k-points): 16 to 27 s each on 4 vCPUs (Intel Xeon), summing to 7.7 min.", "Our DFT code, r²SCAN+rVV10 single point, 72 runs (20 atoms, 16 k-points): 8 to 49 s each on 16 vCPUs (Intel Xeon), summing to 20 min.", "Our DFT code, r²SCAN DFPT permittivity and Born charges with their ground state (10 atoms, 3×3×3 k-mesh, further k-points of its own for the field's response): 11 s on 16 vCPUs (Intel Xeon).", "phonopy, phonon spectrum and thermal properties from given force constants (10 atoms): 3 s on 4 vCPUs (AMD EPYC).", "phonopy, phonon density of states from given force constants (10 atoms): 3 s on 4 vCPUs (AMD EPYC).", "Together these used 5.9 vCPU-hours."]}}